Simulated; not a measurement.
{"material": "Ta on Cd₂SeTe(001)", "family": "semiconductors under one contact", "design": {"semiconductor": "Cd2SeTe", "face": "(001)", "contact": "Ta"}, "name": "Ta on Cd₂SeTe(001)", "semiconductor": "Cd2SeTe", "semiconductor_face": "(001)", "contact": "Ta", "contact_structure": "bcc", "contact_space_group": "Im-3m", "spin": "none, so any magnetic order is left out", "terminating_element": null, "segregated_element": null, "method": "Periodic cells of alternating semiconductor and contact, each with two interfaces and its own orientation of the contact, which takes the strain. The learned potential PET-MAD chose each cell's endings and arrangement. Our DFT code then relaxed all but the semiconductor's middle in r²SCAN (PAW, 480 eV). A barrier joins r²SCAN's Fermi level to the bulk's HSE06 band edges through the electrostatic potential in that middle, with spin–orbit coupling in the valence edge. It and the interface energy are means of the cell's two interfaces. The interface energy is against the bulk semiconductor and the strained contact, whose strain energy is the learned potential's, at the chemical potentials given, which are in the middle of any range that is left free, and against the pure element for any added atoms. That with no reservoir has each cell at the potentials that favour it least, of those that the two crystals allow with the difference between the two mixed elements held as given. A relaxation has settled once its forces are under 0.12 eV/Å and the next step promises under 0.03 eV, or once they are under 0.35 eV/Å and two steps have gained under 0.03 eV.", "check_against_measurements": {"summary": "The calculated electron barriers were compared with 84 published values, for cleanly laid metals and a few silicides on 16 semiconductors, and their difference between two semiconductors under one contact was 0.42 eV off (root mean square), or 0.38 eV without two partly finished cases. Diamond, SiC, GaN and ZnO were then set aside, as their barriers had been 0.6 to 1.2 eV off in separate checks of changing the contact, and on the other eleven it was 0.30 eV off, against 0.58 eV for predicting none, with barriers that were 0.16 eV too low on average, and nearly 0.4 eV on ZnS, ZnTe and CdTe. The difference between two contacts on one III–V crystal was worse than predicting none, and so was that between two nitrides or other such compounds on Si or Ge. On Ge, counting a later comparison, six of the seven contacts that were calculated under 0.35 eV measure 0.49 to 0.60. The ordered alloys, InAs, GaSb, AlSb, AlP, BP, BAs, BeTe, CdSe, the polar faces of CdS, compound contacts on any of these but Si and Ge, hole barriers, interface energies and the effect of changing the face are unchecked.", "properties": {"electron barrier": {"bar": "missed, with an error in a change of 0.42 eV, against a bar of 0.40 and 1.50 for predicting no change, once two partly finished cases are counted", "least_change_taken_as_resolved": "0.45 eV"}}, "failed": {"a barrier's change between two contacts on one III–V crystal": "an error in a change of 0.22 eV, against a bar of 0.40 and 0.17 for predicting no change", "a barrier's change between two nitrides or other such compounds on Si or Ge": "an error in a change of 0.36 eV, against a bar of 0.40 and 0.26 for predicting no change"}}, "notes": ["every interface is clean and at 0 K; the search lets the outer 3 to 4 Å of each crystal mix, which for a reactive metal can take up most or all of the contact, as that may be only 11 Å thick", "the search is short and can miss the lowest arrangement, and the barriers have no image lowering or band bending", "the k-mesh is shifted to leave out the zone's centre, so states at a band's very edge aren't sampled; a negative barrier means that the Fermi level lies in the band, and its size is rough", "VASP supplied the band edges' small steps from the k-mesh to the true extrema, and the spin–orbit shift", "the two mixed elements' chemical potentials differ as the energies of formation of CdSe and CdTe do, or as nearly as the contact allows", "Cd₂SeTe is an ordered crystal, which stands for the alloy with equal parts", "a parent compound's calculated gap is 0.2 to 0.4 eV too narrow, so this crystal's is probably narrower than the real alloy's"], "caution": "Some of these results are doubtful; see the notes after them.", "electron_barrier_eV": 0.24, "hole_barrier_eV": 0.85, "hse06_band_gap_eV": 1.1, "interface_energy_J_per_m2": 0.33, "interface_energy_with_no_reservoir_J_per_m2": 0.75, "values_are": "means over the cells", "cells_without_a_result": 0, "barrier_standard_error_eV": 0.11, "barrier_standard_error_is": "from these cells' scatter", "chemical_potentials_against_the_elements_eV": {"Cd": -0.55, "Se": -0.95, "Te": -0.55, "Ta": 0.0}, "cells": [{"contact_face": "(100)", "contact_strains_percent": [1.5, 1.5], "area_angstrom2": 101.3, "formula": "Cd40Se28Ta72Te20", "electron_barrier_eV": 0.04, "hole_barrier_eV": 1.06, "interface_energy_J_per_m2": 0.28, "rough_electron_barriers_at_the_semiconductors_upper_and_lower_faces_from_the_field_in_its_middle_eV": [-0.1, 0.17], "depth_of_the_deepest_atom_whose_bonding_differs_from_the_bulks_angstrom": 4.6, "k_mesh": [4, 4, 1], "largest_force_eV_per_angstrom": 0.097, "relaxation_settled": true, "thickest_mixed_layer_angstrom": 0.0, "contact_atoms": 72, "contact_atoms_over_3.6_angstrom_from_the_semiconductors": 38, "structure_from_the_learned_potential": {"lattice_angstrom": [[-9.0, 4.501, 0.0], [-4.5, -9.002, 0.0], [-1.826, -1.358, 39.645]], "species": ["Ta", "Ta", "Ta", "Ta", "Ta", "Ta", "Ta", "Ta", "Ta", "Ta", "Ta", "Ta", "Ta", "Ta", "Ta", "Ta", "Ta", "Ta", "Ta", "Ta", "Ta", "Ta", "Ta", "Ta", "Ta", "Ta", "Ta", "Se", "Se", "Se", "Se", "Se", "Se", "Cd", "Cd", "Cd", "Cd", "Cd", "Te", "Te", "Te", "Te", "Te", "Cd", "Cd", "Cd", "Cd", "Cd", "Se", "Se", "Se", "Se", "Se", "Cd", "Cd", "Cd", "Cd", "Cd", "Te", "Te", "Te", "Te", "Te", "Cd", "Cd", "Cd", "Cd", "Cd", "Se", "Se", "Se", "Se", "Se", "Cd", "Cd", "Cd", "Cd", "Cd", "Te", "Te", "Te", "Te", "Te", "Cd", "Cd", "Cd", "Cd", "Cd", "Se", "Se", "Se", "Se", "Se", "Cd", "Cd", "Cd", "Cd", "Cd", "Te", "Te", "Te", "Te", "Te", "Cd", "Cd", "Cd", "Cd", "Cd", "Se", "Se", "Se", "Se", "Se", "Se", "Se", "Ta", "Ta", "Ta", "Ta", "Ta", "Ta", "Ta", "Ta", "Ta", "Ta", "Ta", "Ta", "Ta", "Ta", "Ta", "Ta", "Ta", "Ta", "Ta", "Ta", "Ta", "Ta", "Ta", "Ta", "Ta", "Ta", "Ta", "Ta", "Ta", "Ta", "Ta", "Ta", "Ta", "Ta", "Ta", "Ta", "Ta", "Ta", "Ta", "Ta", "Ta", "Ta", "Ta", "Ta", "Ta"], "cartesian_positions_angstrom": [[-3.966, 1.726, -18.678], [-3.954, -5.787, -18.681], [-9.957, -2.773, -18.669], [-6.952, -4.271, -18.671], [-6.978, 3.226, -18.653], [-0.944, 0.225, -18.656], [-2.436, -2.771, -18.661], [-5.461, -1.266, -18.66], [-8.451, 0.245, -18.639], [-9.216, -5.025, -17.105], [-3.207, -0.521, -17.098], [-4.688, -3.532, -17.087], [-10.722, -0.532, -17.086], [-6.225, -6.507, -17.05], [-7.707, -2.022, -17.065], [-6.201, 0.998, -17.055], [-12.182, -3.52, -17.015], [-9.209, 2.496, -16.957], [-1.0, 0.349, -15.592], [-6.942, -4.271, -15.508], [-2.5, -2.808, -15.501], [-3.972, -5.797, -15.522], [-8.464, 0.201, -15.474], [-5.426, -1.279, -15.468], [-9.931, -2.761, -15.486], [-3.956, 1.732, -15.481], [-6.908, 3.273, -15.438], [-9.143, -4.994, -14.326], [-3.134, -0.522, -14.276], [-4.734, -3.609, -14.266], [-10.727, -0.551, -14.268], [-6.242, 0.98, -14.244], [-7.67, -2.02, -14.245], [-9.256, 2.668, -13.709], [-12.387, -3.649, -13.581], [-6.319, -6.704, -13.262], [-6.695, 2.984, -12.026], [-6.861, -2.247, -11.241], [-4.376, -6.756, -11.16], [-8.692, -6.688, -11.028], [-4.225, -2.202, -10.982], [-9.492, -2.309, -10.918], [-9.208, 2.209, -10.901], [-4.451, -4.488, -9.339], [-4.556, -8.92, -9.321], [-4.467, 0.071, -9.297], [-8.998, -4.525, -9.201], [-9.047, -0.095, -9.222], [-11.302, -4.516, -7.817], [-11.285, -0.006, -7.77], [-6.698, -4.498, -7.83], [-6.749, -0.0, -7.85], [-2.245, 0.019, -7.792], [-6.75, 2.25, -6.324], [-11.251, -2.25, -6.324], [-6.75, -6.751, -6.324], [-6.75, -2.25, -6.324], [-2.25, -2.25, -6.324], [-4.5, 2.25, -4.631], [-9.0, -2.25, -4.631], [-4.5, -6.751, -4.631], [-4.5, -2.25, -4.631], [-9.0, 2.25, -4.631], [-9.0, -4.501, -2.94], [-9.0, 0.0, -2.94], [-4.5, -4.501, -2.94], [-4.5, 0.0, -2.94], [0.0, 0.0, -2.94], [-11.251, -4.501, -1.47], [-11.251, 0.0, -1.47], [-6.75, -4.501, -1.47], [-6.75, 0.0, -1.47], [-2.25, 0.0, -1.47], [-6.75, 2.25, 0.0], [-11.251, -2.25, 0.0], [-6.75, -6.751, 0.0], [-6.75, -2.25, 0.0], [-2.25, -2.25, 0.0], [-4.5, 2.25, 1.693], [-9.0, -2.25, 1.693], [-4.5, -6.751, 1.693], [-4.5, -2.25, 1.693], [-9.0, 2.25, 1.693], [-9.0, -4.501, 3.384], [-9.0, 0.0, 3.384], [-4.5, -4.501, 3.384], [-4.5, 0.0, 3.384], [0.0, 0.0, 3.384], [-11.251, -4.501, 4.854], [-11.251, 0.0, 4.854], [-6.75, -4.501, 4.854], [-6.75, 0.0, 4.854], [-2.25, 0.0, 4.854], [-6.75, 2.25, 6.324], [-11.251, -2.25, 6.324], [-6.75, -6.751, 6.324], [-6.75, -2.25, 6.324], [-2.25, -2.25, 6.324], [-4.497, 2.455, 8.029], [-8.981, -2.331, 8.012], [-4.519, -6.546, 8.094], [-4.508, -2.499, 8.098], [-9.012, 2.227, 8.042], [-4.476, -0.011, 9.153], [-10.165, -4.343, 9.658], [-8.505, -0.102, 9.617], [-12.862, -4.4, 9.503], [-4.762, -4.47, 10.285], [-7.265, -2.651, 11.62], [-5.796, 0.394, 11.608], [-10.457, -1.169, 11.679], [-2.828, -1.204, 11.632], [-5.716, -7.198, 11.732], [-8.755, -5.633, 11.744], [-8.776, 1.96, 11.753], [-6.47, -4.875, 12.826], [-8.059, -0.396, 12.768], [-6.529, 2.642, 12.886], [-9.533, -3.376, 12.88], [-5.054, -1.897, 12.874], [-3.52, 1.1, 12.906], [-2.04, -3.382, 12.928], [-0.556, -0.389, 12.965], [-3.57, -6.384, 12.97], [-11.787, -4.118, 14.422], [-4.281, -4.149, 14.414], [-7.304, -2.645, 14.452], [-5.791, 0.366, 14.454], [-8.766, -5.629, 14.51], [-10.286, -1.14, 14.505], [-2.783, -1.135, 14.493], [-8.794, 1.846, 14.513], [-5.799, -7.132, 14.54], [-5.047, -1.884, 16.052], [-8.027, -0.392, 16.057], [-9.533, -3.387, 16.064], [-6.533, 2.609, 16.066], [-3.551, 1.107, 16.074], [-6.526, -4.87, 16.078], [-2.045, -3.391, 16.074], [-0.528, -0.395, 16.094], [-3.531, -6.386, 16.091], [-8.782, -5.63, 17.719], [-7.286, -2.63, 17.719], [-5.791, 0.361, 17.719], [-5.785, -7.134, 17.73], [-4.282, -4.128, 17.738], [-2.787, -1.139, 17.734], [-11.777, -4.136, 17.741], [-10.274, -1.132, 17.73], [-8.785, 1.856, 17.724], [-3.537, 1.115, 19.318], [-6.526, -4.875, 19.327], [-5.034, -1.882, 19.327], [-0.528, -0.389, 19.326], [-3.524, -6.38, 19.334], [-2.031, -3.384, 19.335], [-6.536, 2.615, 19.328], [-9.53, -3.377, 19.331], [-8.034, -0.38, 19.34]]}, "structure_relaxed_in_r2scan": {"lattice_angstrom": [[-9.0, 4.501, 0.0], [-4.5, -9.002, 0.0], [-1.84, -1.353, 39.605]], "species": ["Ta", "Ta", "Ta", "Ta", "Ta", "Ta", "Ta", "Ta", "Ta", "Ta", "Ta", "Ta", "Ta", "Ta", "Ta", "Ta", "Ta", "Ta", "Ta", "Ta", "Ta", "Ta", "Ta", "Ta", "Ta", "Ta", "Ta", "Se", "Se", "Se", "Se", "Se", "Se", "Cd", "Cd", "Cd", "Cd", "Cd", "Te", "Te", "Te", "Te", "Te", "Cd", "Cd", "Cd", "Cd", "Cd", "Se", "Se", "Se", "Se", "Se", "Cd", "Cd", "Cd", "Cd", "Cd", "Te", "Te", "Te", "Te", "Te", "Cd", "Cd", "Cd", "Cd", "Cd", "Se", "Se", "Se", "Se", "Se", "Cd", "Cd", "Cd", "Cd", "Cd", "Te", "Te", "Te", "Te", "Te", "Cd", "Cd", "Cd", "Cd", "Cd", "Se", "Se", "Se", "Se", "Se", "Cd", "Cd", "Cd", "Cd", "Cd", "Te", "Te", "Te", "Te", "Te", "Cd", "Cd", "Cd", "Cd", "Cd", "Se", "Se", "Se", "Se", "Se", "Se", "Se", "Ta", "Ta", "Ta", "Ta", "Ta", "Ta", "Ta", "Ta", "Ta", "Ta", "Ta", "Ta", "Ta", "Ta", "Ta", "Ta", "Ta", "Ta", "Ta", "Ta", "Ta", "Ta", "Ta", "Ta", "Ta", "Ta", "Ta", "Ta", "Ta", "Ta", "Ta", "Ta", "Ta", "Ta", "Ta", "Ta", "Ta", "Ta", "Ta", "Ta", "Ta", "Ta", "Ta", "Ta", "Ta"], "cartesian_positions_angstrom": [[-3.947, 1.72, -18.692], [-3.934, -5.801, -18.678], [-9.951, -2.781, -18.674], [-6.942, -4.283, -18.708], [-6.956, 3.239, -18.656], [-0.93, 0.223, -18.642], [-2.416, -2.771, -18.672], [-5.433, -1.266, -18.707], [-8.444, 0.249, -18.671], [-9.184, -5.036, -17.105], [-3.182, -0.53, -17.093], [-4.682, -3.539, -17.114], [-10.688, -0.534, -17.094], [-6.199, -6.52, -17.058], [-7.684, -2.02, -17.1], [-6.206, 0.992, -17.072], [-12.19, -3.533, -16.999], [-9.172, 2.5, -16.954], [-1.025, 0.319, -15.581], [-6.908, -4.282, -15.556], [-2.483, -2.804, -15.519], [-3.969, -5.803, -15.55], [-8.442, 0.198, -15.484], [-5.406, -1.292, -15.492], [-9.914, -2.791, -15.512], [-3.939, 1.693, -15.52], [-6.854, 3.243, -15.452], [-9.071, -5.027, -14.299], [-3.161, -0.545, -14.252], [-4.728, -3.611, -14.266], [-10.702, -0.562, -14.279], [-6.237, 0.958, -14.241], [-7.66, -2.032, -14.262], [-9.213, 2.634, -13.738], [-12.37, -3.633, -13.644], [-6.15, -6.711, -13.378], [-6.776, 3.094, -12.004], [-6.828, -2.276, -11.14], [-4.389, -6.721, -11.102], [-8.773, -6.685, -11.027], [-4.188, -2.199, -10.932], [-9.471, -2.318, -10.904], [-9.264, 2.196, -10.894], [-4.446, -4.488, -9.29], [-4.593, -8.917, -9.334], [-4.497, 0.091, -9.284], [-9.029, -4.547, -9.183], [-9.05, -0.095, -9.216], [-11.331, -4.517, -7.793], [-11.271, -0.003, -7.734], [-6.716, -4.495, -7.806], [-6.763, -0.002, -7.818], [-2.266, 0.021, -7.769], [-6.75, 2.25, -6.324], [-11.251, -2.25, -6.324], [-6.75, -6.751, -6.324], [-6.75, -2.25, -6.324], [-2.25, -2.25, -6.324], [-4.5, 2.25, -4.631], [-9.0, -2.25, -4.631], [-4.5, -6.751, -4.631], [-4.5, -2.25, -4.631], [-9.0, 2.25, -4.631], [-9.0, -4.501, -2.94], [-9.0, 0.0, -2.94], [-4.5, -4.501, -2.94], [-4.5, 0.0, -2.94], [0.0, 0.0, -2.94], [-11.251, -4.501, -1.47], [-11.251, 0.0, -1.47], [-6.75, -4.501, -1.47], [-6.75, 0.0, -1.47], [-2.25, 0.0, -1.47], [-6.75, 2.25, 0.0], [-11.251, -2.25, 0.0], [-6.75, -6.751, 0.0], [-6.75, -2.25, 0.0], [-2.25, -2.25, 0.0], [-4.5, 2.25, 1.693], [-9.0, -2.25, 1.693], [-4.5, -6.751, 1.693], [-4.5, -2.25, 1.693], [-9.0, 2.25, 1.693], [-9.0, -4.501, 3.384], [-9.0, 0.0, 3.384], [-4.5, -4.501, 3.384], [-4.5, 0.0, 3.384], [0.0, 0.0, 3.384], [-11.251, -4.501, 4.854], [-11.251, 0.0, 4.854], [-6.75, -4.501, 4.854], [-6.75, 0.0, 4.854], [-2.25, 0.0, 4.854], [-6.75, 2.25, 6.324], [-11.251, -2.25, 6.324], [-6.75, -6.751, 6.324], [-6.75, -2.25, 6.324], [-2.25, -2.25, 6.324], [-4.51, 2.545, 8.028], [-8.98, -2.4, 7.996], [-4.529, -6.411, 8.03], [-4.502, -2.599, 8.187], [-9.022, 2.158, 8.018], [-4.653, -0.002, 8.858], [-10.349, -4.235, 9.802], [-8.363, -0.182, 9.588], [-12.968, -4.348, 9.238], [-4.301, -4.132, 10.986], [-7.224, -2.681, 11.621], [-5.778, 0.39, 11.575], [-10.382, -1.187, 11.634], [-2.798, -1.178, 11.642], [-5.69, -7.156, 11.661], [-8.773, -5.649, 11.706], [-8.752, 1.985, 11.698], [-6.547, -4.913, 12.94], [-8.051, -0.394, 12.726], [-6.521, 2.641, 12.909], [-9.522, -3.38, 12.903], [-5.047, -1.828, 12.915], [-3.49, 1.105, 12.919], [-1.99, -3.37, 12.919], [-0.538, -0.361, 12.972], [-3.532, -6.419, 12.966], [-11.77, -4.126, 14.434], [-4.271, -4.141, 14.394], [-7.272, -2.638, 14.458], [-5.777, 0.379, 14.476], [-8.778, -5.628, 14.505], [-10.284, -1.135, 14.463], [-2.773, -1.139, 14.493], [-8.766, 1.88, 14.502], [-5.759, -7.126, 14.507], [-5.034, -1.888, 16.08], [-8.036, -0.391, 16.048], [-9.517, -3.365, 16.051], [-6.521, 2.63, 16.076], [-3.517, 1.121, 16.1], [-6.517, -4.87, 16.079], [-2.029, -3.389, 16.058], [-0.519, -0.371, 16.1], [-3.517, -6.371, 16.061], [-8.783, -5.627, 17.718], [-7.27, -2.615, 17.694], [-5.797, 0.368, 17.697], [-5.773, -7.118, 17.722], [-4.276, -4.117, 17.685], [-2.789, -1.15, 17.73], [-11.769, -4.132, 17.724], [-10.272, -1.121, 17.704], [-8.766, 1.866, 17.717], [-3.525, 1.126, 19.296], [-6.532, -4.88, 19.268], [-5.03, -1.878, 19.272], [-0.532, -0.381, 19.31], [-3.516, -6.371, 19.284], [-2.018, -3.386, 19.319], [-6.529, 2.619, 19.284], [-9.52, -3.365, 19.277], [-8.048, -0.38, 19.292]]}}, {"contact_face": "(110)", "contact_strains_percent": [2.1, -3.7], "area_angstrom2": 60.8, "formula": "Cd24Se17Ta48Te12", "electron_barrier_eV": 0.41, "hole_barrier_eV": 0.68, "interface_energy_J_per_m2": 0.32, "depth_of_the_deepest_atom_whose_bonding_differs_from_the_bulks_angstrom": 4.7, "k_mesh": [4, 4, 1], "largest_force_eV_per_angstrom": 0.042, "relaxation_settled": true, "thickest_mixed_layer_angstrom": 0.0, "contact_atoms": 48, "contact_atoms_over_3.6_angstrom_from_the_semiconductors": 32, "structure_from_the_learned_potential": {"lattice_angstrom": [[4.5, 4.501, 0.0], [-9.0, 4.501, 0.0], [-0.582, 2.849, 41.173]], "species": ["Ta", "Ta", "Ta", "Ta", "Ta", "Ta", "Ta", "Ta", "Ta", "Ta", "Ta", "Ta", "Ta", "Ta", "Ta", "Ta", "Se", "Se", "Se", "Se", "Cd", "Cd", "Cd", "Te", "Te", "Te", "Cd", "Cd", "Cd", "Se", "Se", "Se", "Cd", "Cd", "Cd", "Te", "Te", "Te", "Cd", "Cd", "Cd", "Se", "Se", "Se", "Cd", "Cd", "Cd", "Te", "Te", "Te", "Cd", "Cd", "Cd", "Se", "Se", "Se", "Cd", "Cd", "Cd", "Te", "Te", "Te", "Cd", "Cd", "Cd", "Se", "Se", "Se", "Se", "Ta", "Ta", "Ta", "Ta", "Ta", "Ta", "Ta", "Ta", "Ta", "Ta", "Ta", "Ta", "Ta", "Ta", "Ta", "Ta", "Ta", "Ta", "Ta", "Ta", "Ta", "Ta", "Ta", "Ta", "Ta", "Ta", "Ta", "Ta", "Ta", "Ta", "Ta", "Ta"], "cartesian_positions_angstrom": [[-4.99, 5.54, -18.572], [-2.742, 7.79, -18.567], [0.633, 4.408, -18.464], [-1.609, 2.169, -18.465], [-4.417, 2.716, -18.451], [1.19, 1.606, -18.439], [-2.163, 4.97, -18.42], [3.437, 3.866, -18.412], [-3.873, 6.665, -16.302], [-6.107, 4.409, -16.286], [1.725, 5.576, -16.21], [-0.454, 3.256, -16.172], [-3.322, 3.864, -16.046], [-1.053, 6.121, -16.036], [2.324, 2.694, -16.022], [0.091, 0.475, -16.01], [-4.968, 5.514, -14.359], [-2.75, 7.795, -14.328], [2.817, 4.457, -14.099], [-1.579, 4.389, -14.093], [-3.702, 2.146, -13.635], [0.675, 2.184, -13.543], [-2.458, 6.802, -11.658], [-0.345, 2.201, -10.995], [-4.349, 2.304, -10.946], [-5.025, 6.762, -10.915], [0.124, 4.383, -9.364], [-8.979, 4.507, -9.295], [-4.447, 4.647, -9.197], [-6.751, 4.48, -7.797], [2.256, 4.508, -7.778], [-2.173, 4.514, -7.832], [-2.25, 6.751, -6.324], [-6.75, 6.751, -6.324], [-2.25, 2.25, -6.324], [0.0, 6.751, -4.631], [-4.5, 6.751, -4.631], [0.0, 2.25, -4.631], [-4.5, 4.501, -2.94], [0.0, 0.0, -2.94], [0.0, 4.501, -2.94], [-6.75, 4.501, -1.47], [2.25, 4.501, -1.47], [-2.25, 4.501, -1.47], [-2.25, 6.751, 0.0], [-6.75, 6.751, 0.0], [-2.25, 2.25, 0.0], [0.0, 6.751, 1.693], [-4.5, 6.751, 1.693], [0.0, 2.25, 1.693], [-4.5, 4.501, 3.384], [0.0, 0.0, 3.384], [0.0, 4.501, 3.384], [-6.75, 4.501, 4.854], [2.25, 4.501, 4.854], [-2.25, 4.501, 4.854], [-2.25, 6.751, 6.324], [-6.75, 6.751, 6.324], [-2.25, 2.25, 6.324], [-0.011, 6.256, 7.944], [-4.488, 6.881, 8.044], [0.007, 1.943, 7.989], [-4.549, 4.275, 8.834], [0.04, 2.83, 10.581], [-4.48, 7.478, 10.728], [2.345, 4.953, 11.169], [-6.714, 5.032, 11.133], [-3.303, 3.874, 11.382], [-1.086, 6.153, 11.421], [-1.632, 2.222, 13.078], [0.584, 4.456, 13.089], [-4.993, 5.574, 13.097], [-2.743, 7.809, 13.109], [1.153, 1.676, 13.218], [3.463, 3.855, 13.29], [-2.206, 5.026, 13.349], [-4.442, 2.759, 13.363], [-6.14, 4.465, 15.484], [1.758, 5.565, 15.481], [-0.506, 3.322, 15.511], [-3.897, 6.713, 15.52], [0.062, 0.526, 15.531], [2.291, 2.76, 15.534], [-3.324, 3.89, 15.632], [-1.072, 6.141, 15.636], [0.619, 4.459, 17.92], [3.431, 3.889, 17.905], [-1.639, 2.201, 17.92], [-2.199, 5.018, 17.971], [-2.753, 7.832, 17.921], [1.173, 1.645, 17.906], [-4.444, 2.766, 17.972], [-5.013, 5.574, 17.923], [1.749, 5.579, 20.321], [0.054, 0.515, 20.267], [-0.511, 3.322, 20.32], [-1.065, 6.136, 20.335], [-6.137, 4.449, 20.317], [2.304, 2.763, 20.269], [-3.323, 3.892, 20.336], [-3.878, 6.707, 20.316]]}, "structure_relaxed_in_r2scan": {"lattice_angstrom": [[4.5, 4.501, 0.0], [-9.0, 4.501, 0.0], [-0.593, 2.857, 41.153]], "species": ["Ta", "Ta", "Ta", "Ta", "Ta", "Ta", "Ta", "Ta", "Ta", "Ta", "Ta", "Ta", "Ta", "Ta", "Ta", "Ta", "Se", "Se", "Se", "Se", "Cd", "Cd", "Cd", "Te", "Te", "Te", "Cd", "Cd", "Cd", "Se", "Se", "Se", "Cd", "Cd", "Cd", "Te", "Te", "Te", "Cd", "Cd", "Cd", "Se", "Se", "Se", "Cd", "Cd", "Cd", "Te", "Te", "Te", "Cd", "Cd", "Cd", "Se", "Se", "Se", "Cd", "Cd", "Cd", "Te", "Te", "Te", "Cd", "Cd", "Cd", "Se", "Se", "Se", "Se", "Ta", "Ta", "Ta", "Ta", "Ta", "Ta", "Ta", "Ta", "Ta", "Ta", "Ta", "Ta", "Ta", "Ta", "Ta", "Ta", "Ta", "Ta", "Ta", "Ta", "Ta", "Ta", "Ta", "Ta", "Ta", "Ta", "Ta", "Ta", "Ta", "Ta", "Ta", "Ta"], "cartesian_positions_angstrom": [[-4.976, 5.534, -18.605], [-2.747, 7.798, -18.602], [0.645, 4.409, -18.502], [-1.608, 2.167, -18.506], [-4.419, 2.71, -18.489], [1.197, 1.613, -18.477], [-2.165, 4.983, -18.501], [3.448, 3.851, -18.489], [-3.865, 6.667, -16.328], [-6.104, 4.414, -16.307], [1.759, 5.569, -16.184], [-0.462, 3.262, -16.161], [-3.306, 3.859, -16.09], [-1.045, 6.131, -16.076], [2.322, 2.698, -16.066], [0.092, 0.482, -16.054], [-4.94, 5.505, -14.358], [-2.743, 7.788, -14.344], [2.818, 4.441, -14.106], [-1.551, 4.407, -14.112], [-3.754, 2.199, -13.633], [0.699, 2.158, -13.55], [-2.486, 6.831, -11.623], [-0.372, 2.189, -11.001], [-4.369, 2.307, -10.922], [-5.048, 6.751, -10.87], [0.12, 4.364, -9.357], [-8.988, 4.508, -9.274], [-4.445, 4.657, -9.14], [-6.759, 4.48, -7.779], [2.251, 4.51, -7.768], [-2.159, 4.509, -7.812], [-2.25, 6.751, -6.324], [-6.75, 6.751, -6.324], [-2.25, 2.25, -6.324], [0.0, 6.751, -4.631], [-4.5, 6.751, -4.631], [0.0, 2.25, -4.631], [-4.5, 4.501, -2.94], [0.0, 0.0, -2.94], [0.0, 4.501, -2.94], [-6.75, 4.501, -1.47], [2.25, 4.501, -1.47], [-2.25, 4.501, -1.47], [-2.25, 6.751, 0.0], [-6.75, 6.751, 0.0], [-2.25, 2.25, 0.0], [0.0, 6.751, 1.693], [-4.5, 6.751, 1.693], [0.0, 2.25, 1.693], [-4.5, 4.501, 3.384], [0.0, 0.0, 3.384], [0.0, 4.501, 3.384], [-6.75, 4.501, 4.854], [2.25, 4.501, 4.854], [-2.25, 4.501, 4.854], [-2.25, 6.751, 6.324], [-6.75, 6.751, 6.324], [-2.25, 2.25, 6.324], [-0.009, 6.188, 7.92], [-4.485, 6.855, 8.051], [0.005, 1.89, 7.997], [-4.466, 4.222, 8.751], [0.012, 2.834, 10.594], [-4.451, 7.431, 10.748], [2.307, 4.962, 11.184], [-6.724, 5.085, 11.17], [-3.347, 3.902, 11.416], [-1.13, 6.203, 11.435], [-1.645, 2.232, 13.121], [0.569, 4.455, 13.142], [-5.004, 5.596, 13.152], [-2.766, 7.834, 13.16], [1.135, 1.68, 13.218], [3.425, 3.896, 13.277], [-2.215, 5.032, 13.382], [-4.46, 2.774, 13.401], [-6.152, 4.466, 15.57], [1.731, 5.591, 15.561], [-0.523, 3.327, 15.553], [-3.905, 6.732, 15.562], [0.04, 0.533, 15.578], [2.281, 2.78, 15.574], [-3.345, 3.908, 15.675], [-1.077, 6.148, 15.678], [0.609, 4.46, 17.925], [3.427, 3.896, 17.908], [-1.644, 2.203, 17.918], [-2.21, 5.025, 17.961], [-2.779, 7.847, 17.92], [1.153, 1.66, 17.896], [-4.455, 2.77, 17.947], [-5.024, 5.596, 17.928], [1.73, 5.592, 20.308], [0.044, 0.523, 20.28], [-0.52, 3.34, 20.304], [-1.066, 6.137, 20.324], [-6.137, 4.445, 20.304], [2.295, 2.771, 20.264], [-3.34, 3.9, 20.321], [-3.89, 6.704, 20.298]]}}, {"contact_face": "(100)", "contact_strains_percent": [-3.7, -3.7], "area_angstrom2": 40.5, "formula": "Cd16Se13Ta32Te8", "electron_barrier_eV": 0.28, "hole_barrier_eV": 0.82, "interface_energy_J_per_m2": 0.38, "rough_electron_barriers_at_the_semiconductors_upper_and_lower_faces_from_the_field_in_its_middle_eV": [0.35, 0.2], "k_mesh": [4, 4, 1], "largest_force_eV_per_angstrom": 0.147, "relaxation_settled": true, "thickest_mixed_layer_angstrom": 0.0, "contact_atoms": 32, "contact_atoms_over_3.6_angstrom_from_the_semiconductors": 18, "structure_from_the_learned_potential": {"lattice_angstrom": [[4.5, 4.501, 0.0], [-4.5, 4.501, 0.0], [0.74, -0.98, 41.669]], "species": ["Ta", "Ta", "Ta", "Ta", "Ta", "Ta", "Ta", "Ta", "Se", "Se", "Se", "Cd", "Cd", "Te", "Te", "Cd", "Cd", "Se", "Se", "Cd", "Cd", "Te", "Te", "Cd", "Cd", "Se", "Se", "Cd", "Cd", "Te", "Te", "Cd", "Cd", "Se", "Se", "Cd", "Cd", "Te", "Te", "Cd", "Cd", "Se", "Se", "Se", "Se", "Ta", "Ta", "Ta", "Ta", "Ta", "Ta", "Ta", "Ta", "Ta", "Ta", "Ta", "Ta", "Ta", "Ta", "Ta", "Ta", "Ta", "Ta", "Ta", "Ta", "Ta", "Ta", "Ta", "Ta"], "cartesian_positions_angstrom": [[-0.792, 7.739, -17.851], [1.484, 5.471, -17.839], [-3.03, 5.484, -17.798], [-0.782, 3.229, -17.781], [-3.095, 3.196, -16.151], [-0.718, 5.561, -16.139], [1.519, 3.275, -16.066], [-0.813, 0.906, -16.049], [-0.81, 3.251, -14.862], [-2.99, 5.466, -14.778], [2.537, 4.365, -13.911], [0.652, 6.425, -13.606], [2.273, 2.564, -11.849], [-0.31, 2.285, -11.11], [0.29, 6.735, -10.821], [0.033, 0.168, -9.303], [-0.002, 4.364, -9.247], [2.269, 4.489, -7.817], [-2.255, 4.514, -7.8], [-2.25, 6.751, -6.324], [2.25, 6.751, -6.324], [0.0, 6.751, -4.631], [0.0, 2.25, -4.631], [0.0, 0.0, -2.94], [0.0, 4.501, -2.94], [2.25, 4.501, -1.47], [-2.25, 4.501, -1.47], [-2.25, 6.751, 0.0], [2.25, 6.751, 0.0], [0.0, 6.751, 1.693], [0.0, 2.25, 1.693], [0.0, 0.0, 3.384], [0.0, 4.501, 3.384], [2.25, 4.501, 4.854], [-2.25, 4.501, 4.854], [-2.25, 6.751, 6.324], [2.25, 6.751, 6.324], [-0.001, 6.745, 8.035], [-0.002, 2.235, 8.034], [-0.883, 4.49, 9.45], [-3.622, 4.492, 9.476], [2.199, 2.252, 12.12], [4.456, 4.497, 12.148], [-0.058, 4.497, 12.159], [2.199, 6.744, 12.16], [-0.058, 6.748, 13.484], [-0.043, 2.243, 13.484], [-2.304, 4.504, 13.491], [2.201, 4.49, 13.499], [2.202, 6.745, 15.232], [2.202, 2.242, 15.245], [-0.048, 4.494, 15.265], [4.452, 4.493, 15.267], [2.204, 4.496, 16.914], [-0.043, 6.744, 16.916], [-0.048, 2.244, 16.914], [-2.295, 4.492, 16.91], [-0.044, 4.494, 18.653], [2.206, 2.243, 18.656], [2.209, 6.748, 18.658], [4.459, 4.497, 18.652], [-2.29, 4.497, 20.403], [-0.042, 2.248, 20.401], [-0.041, 6.748, 20.393], [2.21, 4.497, 20.392], [4.472, 4.514, 22.136], [2.224, 6.759, 22.147], [2.19, 2.235, 22.141], [-0.046, 4.487, 22.146]]}, "structure_relaxed_in_r2scan": {"lattice_angstrom": [[4.5, 4.501, 0.0], [-4.5, 4.501, 0.0], [0.69, -0.965, 41.94]], "species": ["Ta", "Ta", "Ta", "Ta", "Ta", "Ta", "Ta", "Ta", "Se", "Se", "Se", "Cd", "Cd", "Te", "Te", "Cd", "Cd", "Se", "Se", "Cd", "Cd", "Te", "Te", "Cd", "Cd", "Se", "Se", "Cd", "Cd", "Te", "Te", "Cd", "Cd", "Se", "Se", "Cd", "Cd", "Te", "Te", "Cd", "Cd", "Se", "Se", "Se", "Se", "Ta", "Ta", "Ta", "Ta", "Ta", "Ta", "Ta", "Ta", "Ta", "Ta", "Ta", "Ta", "Ta", "Ta", "Ta", "Ta", "Ta", "Ta", "Ta", "Ta", "Ta", "Ta", "Ta", "Ta"], "cartesian_positions_angstrom": [[-0.744, 7.731, -17.926], [1.538, 5.455, -17.881], [-2.975, 5.47, -17.86], [-0.728, 3.207, -17.81], [-3.102, 3.201, -16.183], [-0.689, 5.6, -16.173], [1.598, 3.262, -16.081], [-0.76, 0.867, -16.06], [-0.772, 3.242, -14.88], [-2.946, 5.47, -14.684], [2.535, 4.396, -13.881], [0.675, 6.438, -13.6], [2.181, 2.548, -11.897], [-0.364, 2.277, -11.045], [0.181, 6.727, -10.826], [0.027, 0.154, -9.268], [0.001, 4.369, -9.218], [2.27, 4.489, -7.79], [-2.257, 4.512, -7.778], [-2.25, 6.751, -6.324], [2.25, 6.751, -6.324], [0.0, 6.751, -4.631], [0.0, 2.25, -4.631], [0.0, 0.0, -2.94], [0.0, 4.501, -2.94], [2.25, 4.501, -1.47], [-2.25, 4.501, -1.47], [-2.25, 6.751, 0.0], [2.25, 6.751, 0.0], [0.0, 6.751, 1.693], [0.0, 2.25, 1.693], [0.0, 0.0, 3.384], [0.0, 4.501, 3.384], [2.25, 4.501, 4.854], [-2.25, 4.501, 4.854], [-2.25, 6.751, 6.324], [2.25, 6.751, 6.324], [-0.001, 6.75, 8.003], [-0.001, 2.249, 8.002], [-0.879, 4.499, 9.448], [-3.626, 4.5, 9.456], [2.212, 2.244, 12.173], [4.458, 4.497, 12.082], [-0.032, 4.498, 12.096], [2.213, 6.752, 12.147], [-0.033, 6.751, 13.537], [-0.041, 2.245, 13.548], [-2.29, 4.494, 13.561], [2.214, 4.502, 13.582], [2.214, 6.742, 15.3], [2.214, 2.251, 15.294], [-0.034, 4.497, 15.295], [4.46, 4.495, 15.3], [2.209, 4.499, 17.0], [-0.034, 6.745, 17.016], [-0.035, 2.245, 17.015], [-2.287, 4.496, 17.004], [-0.041, 4.49, 18.772], [2.208, 2.244, 18.769], [2.218, 6.75, 18.77], [4.467, 4.499, 18.771], [-2.286, 4.496, 20.547], [-0.039, 2.246, 20.539], [-0.039, 6.747, 20.557], [2.21, 4.498, 20.563], [4.477, 4.523, 22.306], [2.237, 6.763, 22.326], [2.183, 2.235, 22.311], [-0.051, 4.474, 22.322]]}}], "notes_on_the_results": {"notes": ["in cells 1, 2 and 3 the two interfaces together are rich in the semiconductor's anions, as the search could choose among a face's endings and add atoms; a real contact with fewer to draw on could have another barrier", "at electron barriers under 0.14 eV the Fermi level is inside r²SCAN's own conduction band, whose electrons may hold the barrier up", "the search could add or remove atoms at the chemical potentials given, as if from a reservoir, and the interface energy includes what that gained; had the two crystals been their only source, with pure elements left over or the alloy's proportions shifted, the same cells would give 0.75 J/m², or less if those elements reacted in turn", "along (001) this ordered alloy is a stack of pure planes, and the search tried only three of each face's four endings, so which parent compound's layer meets the contact, and a surplus of up to a plane, may come from that limit or from only a slight preference"]}, "run_times": ["structure search with the learned potential PET-MAD, 4 runs (69 to 160 atoms): 319 to 720 s each on 16 vCPUs (AMD EPYC, Intel Xeon).", "r²SCAN relaxation in our DFT code, 3 runs (69 to 160 atoms): 150 to 1,246 s each on 16 vCPUs (AMD EPYC, Intel Xeon).", "r²SCAN single point in our DFT code (160 atoms): 2,067 s on 60 vCPUs (Intel Xeon).", "r²SCAN single point in our DFT code, 2 runs (69 to 101 atoms): 79 to 305 s each on 16 vCPUs (AMD EPYC, Intel Xeon)."]}